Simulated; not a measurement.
{"formula": "FeAu5", "space_group": "P-62m", "property": "electric field gradients and quadrupole couplings", "method": {"name": "r²SCAN", "program": "dft", "known_error": "These runs use the DFT code's usual PAW data, as the ground state did."}, "notes": ["The gradients are for atoms at rest. Vzz is the tensor's principal value of largest size. A coupling is the size of eQVzz/h, for the isotope's tabulated quadrupole moment Q (Stone, IAEA, INDC(NDS)-0833, 2021). A site's number counts its element's sites in the structure's order.", "Spin–orbit coupling is left out, which can move the gradients at and beside Au. In our tests it moved some heavy elements' by next to nothing, and Bi's in Bi₂Se₃ by over half.", "The gradients are those of the magnetic state, whose order, uneven filling of the orbitals or slight distortion can give a site a gradient or an asymmetry that the structure's symmetry forbids. Where it makes a site's atoms differ, the largest is given. An NQR line leaves out the hyperfine field of that order, which would split it.", "The remaining notes are on the crystal's structure and ground state.", "r²SCAN puts the magnetic metals Cr, Fe and Co too low in energy beside many of their compounds, so one that has been made can seem unstable, most of all where that element is among its competing phases.", "r²SCAN can give a metal moments that are too large, or that the real one lacks, and can choose the wrong order."], "caution": "Some of these results are doubtful; see the notes after them.", "structure": {"cell": {"a": 4.927, "c": 4.816}, "sites": [["Fe", "1a", 0, 0, 0], ["Au", "2c", "1/3", "2/3", 0], ["Au", "3g", 0.326, 0, 0.5]], "relaxed_in": "r²SCAN", "starting_structure": "a calculated one from the Alexandria database"}, "values": {"sites": {"Fe": {"Vzz_1e21_V_per_m2": -3.36, "asymmetry": 0.0}, "Au1": {"Vzz_1e21_V_per_m2": 1.02, "asymmetry": 0.0, "Vzz_axis": "along c", "isotope": "197Au", "quadrupole_coupling_size_MHz": 13.4, "highest_NQR_line_MHz": 6.72}, "Au2": {"Vzz_1e21_V_per_m2": 5.6, "asymmetry": 0.48, "Vzz_axis": "along c", "isotope": "197Au", "quadrupole_coupling_size_MHz": 74.0, "highest_NQR_line_MHz": 38.4}}}, "ground_state": {"method": "r²SCAN", "program": "dft", "energy_above_hull_meV_per_atom": 64, "magnetic_order": "ferromagnetic", "kind_of_order_is_decided_in_this_method": false}, "notes_on_the_results": {"notes": ["By Löwdin's projections in the DFT code, Au1's d orbitals hold 9.74 electrons, and dxy + dx²−y² − (dxz + dyz)/2 − dz² is −0.03, with z along the axis of Vzz; Au2's d orbitals hold 9.76 electrons, and dxy + dx²−y² − (dxz + dyz)/2 − dz² is 0.00, with z along the axis of Vzz. These counts move charge from anions to cations, so they compare only between sites with like neighbours, and to about 0.03 electron. A positive imbalance makes Vzz more positive, but uneven p orbitals, which aren't counted, often outweigh it.", "The gradient at Au1 and Au2 is less sure than the known error says. Those of linear gold(I) were 11 to 38% too small, and those of square-planar gold(III) up to 1.9 mm/s off, most of all where the measured one is near zero.", "At Fe, a coarser mesh of k-points may change the gradient by up to a quarter, or by 0.04 × 10²¹ V/m² where it is small.", "The remaining notes are on the crystal's structure and ground state.", "The magnetic order is undecided, since the lowest states are too close to rank with confidence."]}, "run_times": {"this_property": ["r²SCAN single point with electric field gradients (6 atoms, 17×17×17 k-mesh, spin-polarised): 4.5 min on 4 vCPUs (Intel Xeon).", "r²SCAN single point with electric field gradients on a coarser k-mesh as a check (6 atoms, 13×13×13 k-mesh, spin-polarised): 4.1 min on 4 vCPUs (Intel Xeon).", "r²SCAN single point (6 atoms, 10×10×10 k-mesh, spin-polarised): 3.0 min on 4 vCPUs (Intel Xeon).", "Together these used 46 vCPU-minutes."]}}